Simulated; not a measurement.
{"formula": "Ba3Sr2Ca3", "space_group": "Immm", "property": "relaxed structure and formation energy", "method": {"name": "r²SCAN", "program": "dft", "known_error": "On alloys and other crystals with few anions or none in our tests, it missed measured formation enthalpies by 0.05 eV per atom and volumes by 1.5% on average. Its competing phases and elements may have used any of our builds. Put on one zero, their energies agreed within 0.13 meV per atom in nine of ten, but about one magnetic run in fifty ended in another state."}, "notes": ["A learned potential took the relaxation's first steps, and DFT finished it. No distortion of lower symmetry was looked for, except any that an order of spins or orbitals brings, so the crystal may be unstable against one.", "The hull is built from a list of measured and predicted phases of these elements, in the same method. Most of those were relaxed by a learned potential and then loosely by DFT, which in a few left the potential's cell as it was.", "The states at the Fermi level are averaged over about 0.1 eV.", "A label such as Ba1 counts that element's sites, in the structure's order.", "The formation energy is relative to bcc Ba, fcc Sr (ferromagnetic in r²SCAN, unlike the real metal; the moments lower that metal by about 8 meV per Sr atom) and fcc Ca.", "Our list of phases has no other structure of this formula, so none was compared."], "caution": "Some of these results are doubtful; see the notes after them.", "structure": {"cell": {"a": 4.743, "b": 6.816, "c": 27.261}, "sites": [["Ba", "2a", 0, 0, 0], ["Ba", "4j", 0.5, 0, 0.3752], ["Sr", "4i", 0, 0, 0.2428], ["Ca", "2c", 0.5, 0.5, 0], ["Ca", "4j", 0.5, 0, 0.1235]], "relaxed_in": "r²SCAN", "before_relaxation": {"source": "a calculated one from the Alexandria database", "space_group": "Immm", "cell": {"a": 4.717, "b": 6.704, "c": 26.716}, "sites": [["Ba", "2a", 0, 0, 0], ["Ba", "4j", 0.5, 0, 0.3768], ["Sr", "4i", 0, 0, 0.246], ["Ca", "2c", 0.5, 0.5, 0], ["Ca", "4j", 0.5, 0, 0.1257]]}}, "values": {"formation_energy_eV_per_atom": 0.007, "energy_above_hull_meV_per_atom": 19, "cohesive_energy_eV_per_atom": 1.99, "band_gap_eV": 0.0, "states_at_fermi_level_per_eV_per_atom": 0.54, "unenhanced_sommerfeld_coefficient_mJ_per_K2_per_mol_of_atoms": 1.27, "density_g_per_cm3": 2.67, "volume_Å3_per_atom": 55.08, "magnetic_order": "ferromagnetic", "kind_of_order_is_decided_in_this_method": false, "net_moment_μB_per_formula_unit": 0.35, "dimensions_of_bonding": 3, "is_polar": false, "nearest_neighbours_Å": {"Sr–Ca": 4.03, "Ba–Ca": 4.12}, "neighbours": {"Ba1": "8 Ca (4 at 4.12 and 4 at 4.15 Å) and 6 Ba (2 at 4.74 and 4 at 4.81 Å)", "Ba2": "6 Ca at 4.15 Å, 4 Sr (2 at 4.32 and 2 at 4.69 Å) and 4 Ba (2 at 4.74 and 2 at 4.81 Å)", "Sr": "2 Ca at 4.03 Å, 6 Sr (4 at 4.17 and 2 at 4.74 Å) and 4 Ba (2 at 4.32 and 2 at 4.69 Å)", "Ca1": "8 Ba at 4.15 Å", "Ca2": "2 Sr at 4.03 Å and 6 Ba (2 at 4.12 and 4 at 4.15 Å)"}, "lowest_mixture_of_other_formulas": [{"formula": "Ba13Sr2", "space_group": "P-1", "share_of_atoms": 0.433, "formation_energy_eV_per_atom": -0.022, "structure_is_from": "Alexandria"}, {"formula": "Sr2Ca", "space_group": "P-3m1", "share_of_atoms": 0.288, "formation_energy_eV_per_atom": -0.01, "structure_is_from": "our own calculations"}, {"formula": "Ca", "share_of_atoms": 0.279}], "energy_above_that_mixture_meV_per_atom": 19}, "notes_on_the_results": {"notes": ["The relaxed crystal is itself among the listed phases, one from Alexandria.", "The magnetic order is undecided, since no order with opposed spins was tried. DFT often gives a metal weak moments that the real one lacks, so this one's may not be real."]}, "run_times": {"relaxation_and_ground_state": ["The learned potential PET-MAD, first guess at the structure, which DFT may not use (8 atoms): 13 s on 4 vCPUs (AMD EPYC).", "r²SCAN single point, 4 runs (8 atoms): from 11 s (80 k-points, light settings) to 65 s (80 k-points, spin-polarised, light settings) on 4 vCPUs (AMD EPYC), summing to 2.3 min.", "r²SCAN relaxation, 4 runs (8 atoms): from 11 s (80 k-points, 7 steps) to 1.7 min (288 k-points, spin-polarised, 5 steps) on 16 vCPUs (AMD EPYC), summing to 3.2 min.", "r²SCAN single point with band energies, 2 runs (8 atoms, 288 k-points, bands at 98 k-points, spin-polarised): 71 to 92 s each on 16 vCPUs (AMD EPYC).", "r²SCAN single point with band energies, 2 runs (8 atoms, 288 k-points, bands at 98 k-points, spin-polarised): 2.5 to 6.1 min each on 16 vCPUs (AMD EPYC).", "Together these used 4.1 vCPU-hours."]}}